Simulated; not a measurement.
{"formula": "Ca(O2)2", "space_group": "P2/m", "property": "relaxed structure and formation energy", "method": {"name": "r²SCAN+rVV10", "program": "dft", "known_error": "On layered crystals in our tests, it missed measured formation enthalpies by 0.08 eV per atom and volumes by 1.9% on average. Its competing phases and elements may have used one too. Put on one zero, their energies agreed within 0.13 meV per atom in nine of ten, but about one magnetic run in fifty ended in another state."}, "notes": ["The hull is built from a list of measured and predicted phases of these elements, in the same method. Most of those were relaxed by a learned potential and then loosely by DFT, which in a few left the potential's cell as it was.", "A label such as O1 counts that element's sites, in the structure's order.", "The formation energy is relative to fcc Ca and O₂ molecules.", "Our list of phases has no other structure of this formula, so none was compared.", "Its gap is called direct or indirect in the zone of the magnetic cell, which is twice as large as the crystal's primitive cell and folds its bands.", "Where the moments lie on non-metals, the gap in r²SCAN+rVV10 can be far narrower than a hybrid functional's.", "r²SCAN+rVV10 can choose the wrong magnetic order, or give one to a crystal that really has none."], "structure": {"cell": {"a": 3.239, "b": 3.191, "c": 6.484, "beta": 97.14}, "sites": [["Ca", "1a", 0, 0, 0], ["O", "2m", 0.1049, 0, 0.4293], ["O", "2n", 0.4713, 0.5, 0.8828]], "relaxed_in": "r²SCAN+rVV10", "before_relaxation": {"source": "a calculated one from the Alexandria database", "space_group": "P2/m", "cell": {"a": 3.259, "b": 3.251, "c": 7.493, "beta": 91.7}, "sites": [["Ca", "1a", 0, 0, 0], ["O", "2m", 0.0708, 0, 0.4245], ["O", "2n", 0.4933, 0.5, 0.8981]]}}, "values": {"formation_energy_eV_per_atom": -1.276, "energy_above_hull_meV_per_atom": 87, "cohesive_energy_eV_per_atom": 4.0, "band_gap_eV": 0.89, "gap_is_direct": false, "least_direct_gap_eV": 0.91, "density_g_per_cm3": 2.6, "volume_Å3_per_atom": 13.3, "magnetic_order": "antiferromagnetic", "kind_of_order_is_decided_in_this_method": true, "net_moment_μB_per_formula_unit": 0.0, "dimensions_of_bonding": 3, "is_polar": false, "nearest_neighbours_Å": {"O–O": 1.21, "Ca–O": 2.39}, "neighbours": {"Ca": "10 O (4 at 2.39, 4 at 2.40 and 2 at 2.76 Å)", "O1": "1 O at 1.21 Å and 1 Ca at 2.76 Å", "O2": "1 O at 1.51 Å and 4 Ca (2 at 2.39 and 2 at 2.40 Å)"}, "shortest_distances_of_other_pairs_Å": {"Ca–Ca": 3.19}, "lowest_mixture_of_other_formulas": [{"formula": "CaO2", "space_group": "C2/c", "share_of_atoms": 0.6, "formation_energy_eV_per_atom": -2.227, "structure_is_from": "OQMD"}, {"formula": "O2", "space_group": "P4_2/mnm", "share_of_atoms": 0.4, "formation_energy_eV_per_atom": -0.069, "structure_is_from": "the Materials Project"}], "energy_above_that_mixture_meV_per_atom": 87}, "notes_on_the_results": {"notes": ["DFT reaches this structure both by itself and after a learned potential has taken the relaxation's first steps. No distortion of lower symmetry was looked for, except any that an order of spins or orbitals brings, so the crystal may be unstable against one.", "The crystal's strongest bonds, judged by their lengths, formed layers before its relaxation, and now form a three-dimensional network. A bond that joins them, Ca–O, has shortened from 3.18 to 2.76 Å."]}, "run_times": {"relaxation_and_ground_state": ["The learned potential PET-MAD, first guess at the structure, which DFT may not use (5 atoms): 10 s on 4 vCPUs (Intel Xeon).", "r²SCAN+rVV10 single point, 15 runs: from 4 s (5 atoms, 288 k-points, light settings) to 11 s (5 atoms, 576 k-points, spin-polarised) on 4 vCPUs (AMD EPYC), summing to 1.7 min.", "r²SCAN+rVV10 single point, 11 runs (spin-polarised): from 5 s (10 atoms, 144 k-points, light settings) to 9 s (10 atoms, 300 k-points) on 16 vCPUs (AMD EPYC), summing to 67 s.", "r²SCAN+rVV10 relaxation, 7 runs (spin-polarised): from 5 s (5 atoms, 288 k-points, 2 steps) to 11 s (5 atoms, 600 k-points, 8 steps) on 16 vCPUs (AMD EPYC), summing to 55 s.", "r²SCAN+rVV10 single point with band energies, 3 runs (10 atoms, 300 k-points, spin-polarised): from 9 s (bands at 34 k-points) to 18 s (bands at 294 k-points) on 16 vCPUs (AMD EPYC), summing to 37 s.", "Together these used 50 vCPU-minutes."]}}